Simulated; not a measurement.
{"formula": "HfCo4Ru", "space_group": "F-43m", "property": "relaxed structure and formation energy", "method": {"name": "r²SCAN", "program": "dft", "known_error": "On magnetic metals in our tests, it missed measured formation enthalpies by 0.08 eV per atom and volumes by 2% on average. Its competing phases and elements may have used any of our builds. Put on one zero, their energies agreed within 0.13 meV per atom in nine of ten, but about one magnetic run in fifty ended in another state."}, "notes": ["A learned potential took the relaxation's first steps, and DFT finished it. No distortion of lower symmetry was looked for, except any that an order of spins or orbitals brings, so the crystal may be unstable against one.", "The values with spin–orbit coupling rest on a further run, with no atom moved and the spins started along c. All the others leave it out.", "The hull is built from a list of measured and predicted phases of these elements, in the same method. Most of those were relaxed by a learned potential and then loosely by DFT, which in a few left the potential's cell as it was.", "In our tests the cohesive energies of 22 transition metals missed by 0.4 eV per atom on average, and a compound carries its elements' errors in proportion.", "The states at the Fermi level are averaged over about 0.1 eV.", "The formation energy is relative to hcp Hf, ferromagnetic fcc Co (lower in r²SCAN than its usual form) and hcp Ru.", "Our list of phases has no other structure of this formula, so none was compared.", "r²SCAN puts the magnetic metals Cr, Fe and Co too low in energy beside many of their compounds, so one that has been made can seem unstable, most of all where that element is among its competing phases. In our tests, the formation energies of CoSb, Co₂P, Zr₂Co, HfCo₂, FeGe, FeSi and Cr₃Si lay about 0.1 to 0.2 eV per atom above measured ones, but those of Pt's alloys with Cr or Fe (CrPt₃, FePt, FePt₃ and Fe₃Pt) lay about as far below.", "The magnetic orders were compared without spin–orbit coupling, which is strong on Ru, and can change which is lowest.", "r²SCAN can give a metal moments that are too large, or that the real one lacks, and can choose the wrong order."], "structure": {"cell": {"a": 6.744}, "sites": [["Hf", "4a", 0, 0, 0], ["Co", "16e", 0.6257, 0.6257, 0.6257], ["Ru", "4c", 0.25, 0.25, 0.25]], "relaxed_in": "r²SCAN", "before_relaxation": {"source": "a calculated one from the Alexandria database", "space_group": "F-43m", "cell": {"a": 6.765}, "sites": [["Hf", "4a", 0, 0, 0], ["Co", "16e", 0.625, 0.625, 0.625], ["Ru", "4c", 0.25, 0.25, 0.25]]}}, "values": {"formation_energy_eV_per_atom": -0.186, "energy_above_hull_meV_per_atom": 102, "cohesive_energy_eV_per_atom": 5.45, "band_gap_eV": 0.0, "states_at_fermi_level_per_eV_per_atom": 0.98, "unenhanced_sommerfeld_coefficient_mJ_per_K2_per_mol_of_atoms": 2.3, "density_g_per_cm3": 11.16, "volume_Å3_per_atom": 12.78, "magnetic_order": "ferromagnetic", "kind_of_order_is_decided_in_this_method": true, "net_moment_μB_per_formula_unit": 7.63, "formation_energy_with_spin_orbit_eV_per_atom": -0.189, "band_gap_with_spin_orbit_eV": 0.0, "states_at_fermi_level_with_spin_orbit_per_eV_per_atom": 1.0, "dimensions_of_bonding": 3, "is_polar": false, "nearest_neighbours_Å": {"Co–Co": 2.37, "Hf–Co": 2.79, "Co–Ru": 2.8}, "neighbours": {"Hf": "12 Co at 2.79 Å and 4 Ru at 2.92 Å", "Co": "6 Co (3 at 2.37 and 3 at 2.40 Å), 3 Hf at 2.79 Å and 3 Ru at 2.80 Å [icosahedron]", "Ru": "12 Co at 2.80 Å and 4 Hf at 2.92 Å"}, "lowest_mixture_of_other_formulas": [{"formula": "Co", "share_of_atoms": 0.667}, {"formula": "HfRu", "space_group": "Pm-3m", "share_of_atoms": 0.333, "formation_energy_eV_per_atom": -0.864, "structure_is_from": "the Materials Project"}], "energy_above_that_mixture_meV_per_atom": 102}, "run_times": {"relaxation_and_ground_state": ["The learned potential PET-OMat, first guess at the structure, which DFT may not use (6 atoms): 12 s on 4 vCPUs (AMD EPYC).", "r²SCAN single point, 11 runs: from 5 s (6 atoms, 8×8×8 k-mesh, light settings) to 51 s (12 atoms, 256 k-points, spin-polarised, light settings) on 4 vCPUs (Intel Xeon), summing to 4.4 min.", "r²SCAN single point, 3 runs (12 atoms, spin-polarised): from 27 s (256 k-points, light settings) to 55 s (576 k-points) on 16 vCPUs, summing to 1.8 min.", "r²SCAN relaxation (6 atoms, 8×8×8 k-mesh, spin-polarised, 6 steps): 19 s on 4 vCPUs (Intel Xeon).", "r²SCAN relaxation, 3 runs (spin-polarised): from 25 s (6 atoms, 8×8×8 k-mesh, 6 steps) to 51 s (12 atoms, 256 k-points, 6 steps) on 16 vCPUs (Intel Xeon), summing to 1.8 min.", "r²SCAN single point with band energies (6 atoms, 11×11×11 k-mesh, bands at 108 k-points, spin-polarised): 33 s on 4 vCPUs (Intel Xeon).", "r²SCAN single point with density of states (6 atoms, 6×6×6 k-mesh, 12×12×12 k-mesh for the density of states, spin-polarised): 17 s on 4 vCPUs (Intel Xeon).", "r²SCAN+SOC single point with density of states (6 atoms, 6×6×6 k-mesh, 12×12×12 k-mesh for the density of states): 33 s on 16 vCPUs (Intel Xeon).", "Together these used 91 vCPU-minutes."]}}